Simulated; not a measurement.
{"material": "amorphous Sn₆₉Zn₂₅Ga₆ oxide", "nominal_atomic_percent": {"Ga": 2.21, "O": 63.24, "Sn": 25.37, "Zn": 9.19}, "how_its_cells_were_made": "The learned potential PET-MAD-S 1.6 cooled 6 melts of about 98 atoms (starting temperature 3300 to 4100 K) at 72 to 220 K/ps, with its pressure corrected to DFT's, to 45% of their starting temperature, and then to 300 K in a few ps. VASP, in r²SCAN+rVV10 without spin, then relaxed each glass's atoms and volume at 0 K. Springs kept the hot anions from pairing. So fast a quench leaves more disorder than a real glass has, and the composition may really crystallise or unmix.", "cell": "Number 5 of 6. One cell's values scatter about the glass's.", "atoms_in_the_cell": {"Ga": 2, "O": 62, "Sn": 25, "Zn": 9}, "structure": {"method": "A learned potential's quench, last relaxed in r²SCAN+rVV10 by our DFT code.", "cubic_cell_side_angstrom": 10.693, "positions_angstrom": {"Ga": [[4.73, 3.93, 7.15], [9.26, 3.16, 4.55]], "O": [[1.23, 7.84, 1.92], [5.88, 2.57, 2.99], [10.32, 4.13, 0.7], [7.97, 6.27, 5.42], [9.45, 9.18, 3.15], [7.23, 0.02, 1.29], [3.51, 10.39, 6.2], [1.97, 6.23, 9.9], [9.57, 6.34, 2.94], [10.51, 9.75, 0.18], [4.7, 9.88, 1.14], [6.31, 3.37, 8.25], [6.11, 0.96, 9.52], [9.23, 2.64, 8.36], [7.16, 5.15, 2.83], [2.35, 10.38, 2.8], [4.19, 2.28, 0.86], [4.87, 4.81, 0.63], [1.02, 8.96, 8.69], [9.62, 1.62, 5.69], [4.57, 7.9, 9.45], [9.19, 1.49, 0.59], [0.52, 9.93, 5.6], [5.22, 5.4, 6.08], [2.07, 5.63, 4.13], [9.77, 6.95, 0.0], [6.87, 6.67, 8.04], [8.98, 5.34, 8.56], [7.89, 1.09, 3.74], [1.74, 2.07, 5.92], [3.08, 7.13, 6.85], [6.77, 7.95, 2.96], [0.3, 3.38, 3.56], [6.76, 0.76, 6.49], [4.73, 5.43, 3.44], [5.88, 9.31, 7.76], [3.51, 0.13, 9.06], [5.32, 7.83, 5.63], [7.36, 8.82, 10.1], [3.16, 8.22, 3.99], [2.85, 4.45, 6.32], [4.22, 7.17, 1.42], [7.39, 6.09, 0.45], [7.51, 3.39, 5.27], [4.18, 5.37, 8.53], [8.82, 3.25, 2.62], [0.98, 3.86, 8.38], [10.35, 7.34, 5.23], [0.58, 6.47, 7.41], [9.21, 7.95, 7.71], [1.42, 1.45, 0.59], [2.96, 2.86, 3.2], [8.07, 9.34, 5.41], [3.79, 2.83, 8.51], [6.98, 3.14, 0.36], [1.23, 1.04, 8.14], [4.64, 2.39, 5.97], [10.24, 4.17, 5.91], [10.62, 0.78, 3.01], [2.36, 9.14, 0.14], [5.44, 0.01, 4.13], [8.59, 0.06, 8.57]], "Sn": [[1.57, 10.69, 9.8], [5.43, 9.79, 5.87], [8.8, 5.13, 1.61], [3.73, 6.51, 4.97], [10.65, 2.34, 1.75], [0.84, 7.77, 10.49], [3.16, 8.73, 1.99], [5.28, 2.89, 9.99], [7.49, 1.72, 8.12], [4.45, 3.75, 2.27], [8.61, 10.35, 10.55], [0.12, 2.46, 7.15], [9.44, 5.9, 6.7], [9.45, 10.68, 4.52], [5.96, 6.41, 1.9], [7.49, 1.92, 1.82], [6.28, 1.84, 4.83], [1.9, 3.7, 4.7], [5.05, 7.13, 7.63], [3.17, 1.33, 7.3], [0.36, 8.42, 6.9], [5.18, 9.78, 9.79], [8.51, 7.69, 4.11], [8.16, 6.99, 9.47], [2.18, 5.45, 7.98]], "Zn": [[3.86, 6.29, 10.38], [0.34, 9.75, 2.15], [2.97, 1.2, 1.85], [6.15, 9.75, 2.54], [10.08, 4.1, 9.5], [2.31, 9.96, 4.72], [0.68, 6.76, 3.48], [6.62, 5.05, 4.76], [7.86, 9.29, 7.42]]}}, "density": {"method": "The volume that VASP's r²SCAN+rVV10 gave after the learned potential's quench.", "known_error": "It was 4% from the measured density (root mean square) in 45 oxide glasses and dense films.", "g_per_cm3": 6.37}, "thermal_conductivity": {"method": "Calculated by the harmonic theory of Allen and Feldman, in r²SCAN+rVV10 without spin, by our plane-wave PAW DFT code. That relaxed the cell's atoms again at its volume, to 0.003 eV/Å, and found its force constants by perturbation theory, at 500 eV and Γ. They were interpolated to 4×4×4 wavevectors, with the long-ranged forces of the Born charges. A mode's diffusivity sums its couplings to the others by the heat flux, and we gave that sum's delta function a Gaussian's standard deviation of 1.1 meV, which is four spacings of the lower half of the modes. The modes have Bose–Einstein statistics, and the structure is frozen at every temperature. Anharmonicity, the long free paths of sound waves, any electrons' heat and a film's interfaces are left out.", "known_error": "It usually reads low, and it failed its check on films. For about 55 bulk oxide glasses at room temperature, it gave a median 0.8 of the measured value, and 0.65 to 1.1 for eight in ten. About a quarter of those were measured as diffusivities, which we multiplied by our own heat capacities. For 19 oxide and nitride films the median was 0.8 too, but that range was 0.5 to 1.6, and it predicted the changes between one laboratory's films no better than assuming none. In–Zn and In–Ga–Zn oxides read 0.45 to 0.75, and no oxide of Hf or Zr could be checked. Other temperatures are nearly unchecked, and the cold values can be much lower still, as Si₃N₄'s was at 100 K.", "at_300_k_w_per_m_k": 0.805, "along_x_y_and_z_at_300_k_w_per_m_k": [0.762, 0.788, 0.864], "by_temperature_w_per_m_k": {"100 K": 0.439, "150 K": 0.584, "200 K": 0.685, "250 K": 0.755, "300 K": 0.805, "400 K": 0.866, "500 K": 0.899, "600 K": 0.919}}, "dielectric_response": {"method": "Perturbation theory in r²SCAN+rVV10 by our DFT code, on a shifted 2×2×2 mesh, with the ions' part from the harmonic modes at Γ. One soft mode can dominate that part in a cell.", "known_error": "These weren't themselves checked against measurements. In 356 oxide cells both constants were a median 2% above those of a method in VASP, whose static constant erred by about 25% against measured oxides. That one was 1.6 to 1.8 times too high for five of nine films with much La or Zr, and only 0.4 to 0.6 of the four highest measured constants, those of Nb₂O₅, SrTa₂O₆, LaLuO₃ and a bismuth borate.", "electronic_dielectric_constant": 4.27, "static_dielectric_constant": 14.8, "mean_born_charges_e": {"Ga": 3.18, "O": -2.07, "Sn": 4.08, "Zn": 2.23}}, "notes_on_the_results": {"remarks": ["1 of the 6 melts showed Bragg peaks at first, and ended amorphous only when cooled again, faster."]}, "run_times": ["r²SCAN+rVV10 relaxation, perturbation theory with a field and Allen–Feldman sums in our DFT code (98 atoms): 595 s on 16 vCPUs (AMD EPYC)."]}